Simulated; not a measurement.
{"material": "amorphous SiO₂/largely crystalline HfO₂ with an oxide layer of 50% Ge and 50% Pm", "family": "dipole layers between amorphous silica and largely crystalline hafnia", "design": {"dopant": "Pm", "codopant": "Ge", "share": 50}, "added_cations_1e14_per_cm2": {"Ge": 3.63, "Pm": 3.63}, "method": "Learned potentials made this structure. NEP89 quenched the two films, and PET-MAD relaxed them, and then, with every mass set to 25 u, melted the middle of the stack at 5000 K, held it at 3200 K for 4.5 ps, cooled it to 1400 K in 9 ps and then to 100 K, and relaxed it. r²SCAN in our DFT code at 500 eV (PAW, Γ point, dipole correction) then relaxed it for up to 12 steps, towards 0.12 eV/Å. Atoms tagged 0 stayed where the potentials put them, and those tagged 2 moved as one body. The undoped stacks' and crystalline oxides' values were calculated beforehand in our DFT code, with the same PAW files. A threshold shift is the vacuum step of a blank, which is the same stack with a layer of HfO₂, less this stack's. The learned potential is poor for open 4f shells, so it melted La in place of Pm, and only the DFT relaxation tells the two apart. There Pm is trivalent, with its 4f electrons held in the core, so their levels are left out of the gap.", "check_against_measurements": "This method missed its check: for six elements, differences between mean shifts were 0.32 V off, where 0.25 was allowed and predicting no change gives 0.44. That supports a large change's direction, and not its size. The other quantities are unchecked. No measured shift was compared for Ge. No measured shift was compared for Pm.", "limits": "There is no silicon channel, gate metal or fixed charge, and the layer was put at the interface by hand. The potentials have no explicit long-range electrostatics. PET-MAD's energies favour large dipoles more than r²SCAN's do, so it probably exaggerates differences between layers. The slab's free faces can set its gap. The melt's height is fixed by an assumed volume for each oxide, which the added thickness mostly repeats.", "note": "This is one small glass. Its step scatters from glass to glass by 0.6 to 1.2 V, depending on the layer, so only the mean of many is a prediction. A state's shares are as our DFT code divides it among the atoms, and another division would give other shares.", "caution": "Some of these results are doubtful; see the notes after them.", "zero_of_the_shifts": "The blank only adds HfO₂ to HfO₂, which should shift nothing, yet its vacuum step lies 0.26 ± 0.05 V from that of the stack with no layer, for an unknown cause. So the zero of these shifts is unsure by about that much, and those from the blank were mostly more negative than the measured ones. This layer's mean shift is negative from the blank and positive from the stack with no layer, so the calculation doesn't show which way it moves a threshold.", "threshold_shift_of_all_cells_V": {"mean": -0.233, "standard_error": 0.072, "cells": 126, "mean_from_the_stack_with_no_layer": 0.036}, "r2SCAN": {"vacuum_step_hafnia_less_silica_eV": -0.86, "slab_gap_eV": 4.416, "highest_filled_state_shares": {"O": 0.95, "Si": 0.0, "Hf": 0.05, "Ge": 0.0, "Pm": 0.0}, "lowest_empty_state_shares": {"O": 0.63, "Si": 0.08, "Hf": 0.13, "Ge": 0.1, "Pm": 0.06}, "threshold_shift_V": -0.106, "largest_force_left_eV_per_angstrom": 0.062, "dopants": {"Ge": {"effective_coordination_number": 3.92, "oxygen_bond_angstrom": 1.748, "share_of_its_oxygens_on_Si": 0.31, "share_of_its_oxygens_on_Hf": 0.56}, "Pm": {"effective_coordination_number": 5.08, "oxygen_bond_angstrom": 2.34, "share_of_its_oxygens_on_Si": 0.48, "share_of_its_oxygens_on_Hf": 0.48}}, "Si_O_Si_bridges": 41, "oxygens_on_one_Si": 14, "O_O_bonds": 0}, "HSE06_on_that_structure": {"vacuum_step_hafnia_less_silica_eV": -0.903, "slab_gap_eV": 5.451}, "structure_from_the_learned_potentials": {"cell_angstrom": [10.5, 10.5, 29.0], "elements": "O Si Si Si O O O Si O O O O O O O Si O O Si Si O O Si O O Si O O Si O Si O Si O Si O O O Si O O O O O Si Si O O O Si O O O O Si O O Si O O O O O Si O Si O Si Si Si O O O O Hf O O O Hf Hf O Hf O Hf Hf O O Hf O O O O Hf O O O O Hf Hf O O O Hf O O Hf O O O O Hf O Hf Hf O O Hf Hf Hf O O O O O O O O O Hf O O Hf Hf Hf Hf O O O O Hf O O O O O O O Ge O O O O Ge Pm Ge O O Ge Pm O Pm O O Pm O O", "tags": "0001010110010101001110110111000101111000000100001001010101111010110001011212121111122222121211121222222211212221121212112122121111212212112221111111111111111111111111", "positions_angstrom": [[7.743, 0.365, 5.453], [9.655, 6.299, 8.072], [7.18, 1.645, 6.328], [10.24, 7.217, 10.851], [1.966, 5.513, 5.655], [2.904, 3.928, 9.647], [10.245, 7.582, 7.287], [2.239, 8.891, 10.11], [5.487, 6.983, 11.974], [6.762, 8.245, 5.258], [7.498, 1.3, 7.906], [9.92, 0.595, 10.705], [8.402, 5.485, 7.421], [3.031, 6.163, 11.734], [0.429, 5.288, 7.993], [0.996, 0.103, 14.634], [3.124, 0.401, 6.679], [3.268, 7.054, 7.417], [2.551, 8.041, 14.665], [6.87, 4.596, 14.408], [5.794, 5.909, 14.433], [9.973, 4.476, 5.701], [4.185, 6.944, 10.988], [5.86, 2.222, 18.203], [5.882, 6.712, 7.246], [5.558, 7.28, 13.539], [1.184, 7.674, 10.288], [7.15, 10.382, 10.03], [1.796, 0.036, 7.549], [5.55, 1.588, 6.128], [4.544, 6.226, 8.004], [1.767, 10.263, 10.812], [3.195, 3.532, 8.096], [9.32, 6.748, 9.594], [2.954, 3.022, 10.992], [1.505, 2.26, 10.865], [2.797, 3.725, 12.452], [1.057, 1.199, 8.444], [6.973, 10.341, 8.455], [4.412, 6.795, 5.119], [4.245, 4.676, 7.622], [9.366, 8.758, 5.267], [4.045, 2.17, 8.204], [8.178, 5.235, 13.704], [7.913, 9.271, 5.848], [8.308, 4.665, 6.024], [7.144, 5.593, 5.22], [2.264, 9.379, 8.595], [4.328, 2.167, 11.243], [2.872, 6.86, 5.84], [5.365, 10.351, 8.097], [4.723, 6.355, 9.588], [7.734, 9.245, 7.496], [3.675, 8.463, 10.678], [6.051, 6.814, 5.634], [8.617, 3.347, 11.664], [7.751, 3.126, 5.998], [9.776, 10.097, 12.017], [0.37, 0.003, 13.132], [2.396, 9.679, 14.689], [6.652, 8.452, 13.772], [1.903, 3.441, 7.084], [10.356, 5.919, 11.861], [0.908, 4.65, 6.561], [7.108, 4.193, 16.003], [7.111, 10.025, 13.72], [0.64, 10.018, 6.578], [0.274, 8.526, 6.087], [4.538, 0.976, 7.246], [0.916, 0.986, 10.119], [1.712, 7.989, 5.449], [8.315, 10.446, 12.689], [2.736, 5.288, 14.93], [2.144, 5.835, 22.06], [10.054, 2.275, 19.679], [10.117, 2.34, 21.853], [8.311, 5.476, 18.389], [2.144, 9.336, 22.063], [4.543, 2.498, 19.893], [4.51, 5.649, 19.75], [8.754, 0.627, 20.096], [9.986, 6.047, 19.603], [8.323, 7.83, 16.635], [3.61, 9.334, 23.46], [6.274, 0.592, 22.358], [7.39, 2.343, 22.061], [4.862, 5.841, 21.876], [6.274, 7.589, 22.358], [3.291, 2.105, 17.842], [4.905, 0.588, 23.833], [4.36, 3.84, 16.019], [7.72, 4.092, 23.877], [9.921, 9.375, 19.691], [5.884, 4.052, 20.308], [0.147, 4.141, 20.055], [7.387, 9.341, 22.063], [4.138, 7.886, 14.121], [3.61, 2.334, 23.46], [8.867, 2.34, 23.441], [10.159, 7.59, 23.808], [7.719, 0.592, 23.876], [10.115, 5.839, 21.853], [3.609, 5.835, 23.458], [4.862, 9.34, 21.877], [0.746, 7.649, 20.199], [2.102, 0.542, 18.616], [2.462, 7.584, 23.876], [0.804, 0.597, 20.228], [2.462, 4.085, 23.876], [4.905, 7.586, 23.833], [1.03, 0.585, 22.341], [5.612, 7.464, 16.614], [2.073, 7.596, 18.346], [1.03, 4.085, 22.338], [3.477, 9.517, 18.05], [2.462, 0.584, 23.881], [7.315, 0.784, 18.721], [8.867, 5.839, 23.44], [4.304, 5.895, 16.401], [3.348, 4.013, 19.943], [10.16, 4.086, 23.809], [8.719, 7.783, 19.451], [10.157, 0.589, 23.809], [4.905, 4.088, 23.834], [6.025, 7.563, 20.026], [4.863, 2.342, 21.877], [6.045, 0.584, 20.266], [6.218, 9.558, 18.212], [4.741, 9.316, 19.746], [3.49, 7.6, 19.816], [2.145, 2.333, 22.062], [7.033, 7.21, 18.168], [1.029, 7.586, 22.338], [8.866, 9.339, 23.441], [1.832, 5.439, 13.175], [7.389, 5.84, 22.061], [5.927, 0.48, 13.214], [7.603, 10.251, 15.279], [7.72, 7.589, 23.875], [6.274, 4.09, 22.359], [10.115, 9.339, 21.853], [9.826, 4.033, 16.442], [0.915, 9.359, 18.28], [8.408, 2.657, 18.39], [0.61, 6.27, 18.045], [3.175, 5.809, 17.998], [3.518, 0.613, 20.04], [8.864, 9.413, 16.278], [0.297, 4.178, 13.65], [2.819, 7.64, 16.237], [5.675, 5.593, 18.097], [9.672, 8.529, 11.629], [4.739, 2.417, 16.89], [4.846, 9.474, 16.153], [8.35, 4.092, 17.274], [5.008, 1.223, 15.696], [10.41, 9.815, 15.572], [9.4, 4.505, 12.658], [6.928, 1.762, 11.296], [6.188, 3.4, 13.586], [1.419, 3.599, 16.369], [0.729, 1.983, 18.107], [1.436, 7.376, 13.784], [4.204, 2.232, 13.676], [8.867, 10.222, 17.84], [1.547, 1.546, 15.067]]}, "structure_after_r2SCAN": {"cell_angstrom": [10.5, 10.5, 29.0], "elements": "O Si Si Si O O O Si O O O O O O O Si O O Si Si O O Si O O Si O O Si O Si O Si O Si O O O Si O O O O O Si Si O O O Si O O O O Si O O Si O O O O O Si O Si O Si Si Si O O O O Hf O O O Hf Hf O Hf O Hf Hf O O Hf O O O O Hf O O O O Hf Hf O O O Hf O O Hf O O O O Hf O Hf Hf O O Hf Hf Hf O O O O O O O O O Hf O O Hf Hf Hf Hf O O O O Hf O O O O O O O Ge O O O O Ge Pm Ge O O Ge Pm O Pm O O Pm O O", "tags": "0001010110010101001110110111000101111000000100001001010101111010110001011212121111122222121211121222222211212221121212112122121111212212112221111111111111111111111111", "positions_angstrom": [[7.743, 0.365, 5.453], [9.655, 6.299, 8.072], [7.18, 1.645, 6.328], [10.164, 7.253, 10.825], [1.966, 5.513, 5.655], [2.858, 3.951, 9.629], [10.245, 7.582, 7.287], [2.161, 8.87, 10.098], [5.514, 7.216, 11.905], [6.762, 8.245, 5.258], [7.498, 1.3, 7.906], [9.837, 0.666, 10.604], [8.402, 5.485, 7.421], [3.137, 6.14, 11.759], [0.429, 5.288, 7.993], [0.71, 0.153, 14.567], [3.124, 0.401, 6.679], [3.268, 7.054, 7.417], [2.357, 8.206, 14.436], [6.769, 4.876, 14.268], [5.678, 6.153, 14.315], [9.973, 4.476, 5.701], [4.203, 6.997, 10.965], [5.468, 2.462, 18.038], [5.882, 6.712, 7.246], [5.435, 7.534, 13.468], [1.132, 7.629, 10.26], [7.126, 10.434, 10.025], [1.796, 0.036, 7.549], [5.55, 1.588, 6.128], [4.544, 6.226, 8.004], [1.618, 10.204, 10.809], [3.195, 3.532, 8.096], [9.258, 6.761, 9.568], [2.939, 3.049, 10.977], [1.544, 2.21, 10.847], [2.702, 3.732, 12.441], [1.057, 1.199, 8.444], [6.973, 10.341, 8.455], [4.412, 6.795, 5.119], [4.245, 4.676, 7.622], [9.366, 8.758, 5.267], [4.045, 2.17, 8.204], [8.131, 5.452, 13.609], [7.913, 9.271, 5.848], [8.308, 4.665, 6.024], [7.144, 5.593, 5.22], [2.264, 9.379, 8.595], [4.38, 2.31, 11.204], [2.872, 6.86, 5.84], [5.365, 10.351, 8.097], [4.738, 6.374, 9.58], [7.734, 9.245, 7.496], [3.601, 8.474, 10.659], [6.051, 6.814, 5.634], [8.558, 3.374, 11.638], [7.751, 3.126, 5.998], [9.622, 10.173, 11.903], [0.155, 0.133, 13.047], [2.166, 9.834, 14.526], [6.456, 8.747, 13.775], [1.903, 3.441, 7.084], [10.282, 5.935, 11.812], [0.908, 4.65, 6.561], [6.874, 4.438, 15.844], [6.979, 10.282, 13.644], [0.64, 10.018, 6.578], [0.274, 8.526, 6.087], [4.538, 0.976, 7.246], [0.872, 0.982, 10.1], [1.712, 7.989, 5.449], [8.152, 10.547, 12.533], [2.443, 5.401, 14.863], [1.678, 6.123, 21.886], [9.652, 2.556, 19.507], [9.652, 2.628, 21.679], [7.947, 5.724, 18.256], [1.679, 9.624, 21.889], [4.129, 2.784, 19.715], [4.093, 5.919, 19.58], [8.337, 0.897, 19.932], [9.605, 6.33, 19.438], [7.935, 8.055, 16.502], [3.145, 9.622, 23.286], [5.809, 0.879, 22.184], [6.925, 2.63, 21.887], [4.397, 6.128, 21.702], [5.809, 7.877, 22.185], [2.874, 2.414, 17.582], [4.44, 0.876, 23.659], [4.225, 3.994, 15.746], [7.255, 4.379, 23.703], [9.526, 9.646, 19.525], [5.46, 4.324, 20.133], [-0.264, 4.421, 19.911], [6.922, 9.629, 21.889], [3.972, 8.105, 13.969], [3.145, 2.622, 23.286], [8.402, 2.627, 23.267], [9.694, 7.878, 23.634], [7.254, 0.88, 23.702], [9.65, 6.126, 21.679], [3.144, 6.122, 23.284], [4.397, 9.628, 21.703], [0.334, 7.937, 20.039], [1.676, 0.83, 18.4], [1.997, 7.872, 23.702], [0.388, 0.876, 20.034], [1.997, 4.372, 23.702], [4.44, 7.874, 23.659], [0.565, 0.872, 22.167], [5.264, 7.665, 16.468], [1.693, 7.855, 18.132], [0.565, 4.372, 22.164], [3.083, 9.797, 17.832], [1.996, 0.872, 23.707], [6.925, 1.026, 18.549], [8.402, 6.126, 23.267], [4.016, 6.054, 16.282], [2.928, 4.29, 19.768], [9.695, 4.374, 23.635], [8.316, 8.052, 19.295], [9.692, 0.877, 23.635], [4.44, 4.376, 23.66], [5.602, 7.843, 19.847], [4.398, 2.629, 21.703], [5.626, 0.845, 20.082], [5.806, 9.831, 18.005], [4.329, 9.607, 19.548], [3.077, 7.89, 19.619], [1.68, 2.621, 21.888], [6.658, 7.442, 18.028], [0.564, 7.873, 22.164], [8.401, 9.627, 23.267], [1.724, 5.505, 13.056], [6.924, 6.128, 21.887], [5.863, 0.792, 13.091], [7.496, 10.597, 15.154], [7.255, 7.877, 23.701], [5.809, 4.378, 22.185], [9.65, 9.627, 21.679], [9.544, 4.345, 16.33], [0.541, 9.622, 18.114], [8.029, 2.906, 18.217], [0.222, 6.575, 17.882], [2.824, 6.058, 17.825], [3.095, 0.903, 19.814], [8.593, 9.594, 16.168], [0.195, 4.213, 13.634], [2.55, 7.827, 16.02], [5.316, 5.79, 17.956], [9.581, 8.59, 11.543], [4.373, 2.578, 16.703], [4.412, 9.629, 16.039], [8.064, 4.35, 17.137], [4.65, 1.329, 15.55], [10.17, 9.716, 15.421], [9.297, 4.553, 12.632], [6.867, 1.838, 11.223], [6.175, 3.692, 13.368], [1.029, 3.663, 16.044], [0.355, 2.314, 17.952], [1.343, 7.492, 13.479], [4.342, 2.541, 13.59], [8.537, 10.465, 17.692], [1.096, 1.573, 15.162]]}, "notes_on_the_results": {"known_limit": "Where our DFT code holds a lanthanide's 4f shell in the core, it uses pslibrary's PAW files with an added f projector. That projector was set by agreement with VASP, so a repeat in VASP isn't wholly independent. "}, "run_times": ["melt and quench of 2 cells with the learned potential PET-MAD, 64 runs (166 atoms): 2,229 to 7,440 s each on 4 vCPUs (AMD EPYC, Intel Xeon).", "r²SCAN relaxation in our DFT code, 127 runs (166 atoms): 146 to 2,264 s each on 16 vCPUs (AMD EPYC, Intel Xeon).", "HSE06 single point in our DFT code, 4 runs (166 atoms): 524 to 1,050 s each on 16 vCPUs (AMD EPYC, Intel Xeon)."]}